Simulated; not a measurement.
{"formula": "FeCoSi", "space_group": "P-62m", "property": "magnetic ground state among collinear orders", "method": {"name": "r²SCAN", "program": "dft", "known_error": "On metals of V to Ni other than oxides and halides in our tests, it told rightly whether a magnet has a net moment or is an antiferromagnet in 82 of 96, made strong magnets' net moments 14% too large on average, and gave moments to 13 of 22 that have no magnetic order. Its competing phases and elements may have used any of our builds. Put on one zero, their energies agreed within 0.13 meV per atom in nine of ten, but about one magnetic run in fifty ended in another state."}, "notes": ["The moments are spins alone, and a site's is that within a sphere whose radius is about 0.4 of its atom's shortest bond.", "A label such as Si1 counts that element's sites, in the structure's order.", "Moments that are too large can reverse the polarisation's sign, as they do in iron.", "r²SCAN puts the magnetic metals Cr, Fe and Co too low in energy beside many of their compounds, so one that has been made can seem unstable, most of all where that element is among its competing phases.", "In our tests r²SCAN made most magnetic metals' net moments too large, a few by over half. A weak moment can be several times too large, and even a large one may not be real."], "caution": "Some of these results are doubtful; see the notes after them.", "values": {"magnetic_order": "ferromagnetic", "kind_of_order_is_decided_in_this_method": true, "net_moment_μB_per_formula_unit": 3.09, "magnetisation_T": 1.06, "site_moments_μB": {"Fe": 2.57, "Co": 0.76, "Si1": -0.05, "Si2": -0.08}, "spin_polarisation_at_fermi_level_percent": -48, "list_of_orders": [{"order": "parallel spins", "energy_meV_per_magnetic_atom": 0}, {"order": "spins opposed in all of the Fe–Fe pairs at 3.37 Å (no moment on Co)", "energy_meV_per_magnetic_atom": 91}, {"order": "spins opposed in 1/3 of the Co–Fe pairs at 2.59 Å, none of the Co–Co pairs at 2.61 Å and none of the Fe–Fe pairs at 3.37 Å", "energy_meV_per_magnetic_atom": 96}]}, "structure": {"cell": {"a": 5.916, "c": 3.375}, "sites": [["Fe", "3f", 0.4139, 0, 0], ["Co", "3g", 0.7457, 0, 0.5], ["Si", "1a", 0, 0, 0], ["Si", "2d", "1/3", "2/3", 0.5]], "relaxed_in": "r²SCAN", "starting_structure": "a calculated one from the Open Quantum Materials Database"}, "ground_state": {"method": "r²SCAN", "program": "dft", "energy_above_hull_meV_per_atom": 109}, "notes_on_the_results": {"notes": ["By their coarse meshes of k-points, the list's energies can be several meV off.", "The polarisation is averaged over about 0.1 eV, and is negative since it favours the minority spin.", "This is the lowest state found from ten collinear starts. The list's distances and energies, per Fe or Co atom, are from rougher runs with fewer k-points, on the structure relaxed from parallel spins. With the two compared states relaxed and with the full k-points, the best other state lies 90 meV per Fe or Co atom higher. The list leaves out further states, from +106 up."]}}